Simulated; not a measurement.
{"formula": "Mn2B", "space_group": "I4/mcm", "property": "Raman spectrum", "method": {"name": "harmonic modes at Γ, from force constants by displacements in r²SCAN", "program": "The DFT code, with our own scripts for the modes and their symmetries", "known_error": "In our tests on 8 metals, half of 23 measured Raman lines were met within 2.1%, but three were 13 to 15% off."}, "notes": ["Only a few kinds of bond are examined in naming a mode's motion, so it may also stretch others.", "The lines' areas aren't calculated.", "The magnetic order has less symmetry than the atoms, and the modes are averaged over its domains, so any splitting that it causes is left out.", "Scattering by magnons is left out.", "The k-points can move a metal's low modes far: in our tests a denser mesh raised one by half in one metal, and made a large imaginary one real in another.", "Wavevectors q are in the reciprocal axes of the conventional cell.", "The remaining notes are on the crystal's structure and ground state.", "r²SCAN can give a metal moments that are too large, or that the real one lacks, and can choose the wrong order."], "caution": "Some of these results are doubtful; see the notes after them.", "structure": {"cell": {"a": 5.097, "c": 4.229}, "sites": [["Mn", "8h", 0.1625, 0.6625, 0], ["B", "4a", 0, 0, 0.25]], "relaxed_in": "r²SCAN", "starting_structure": "a measured one from the Crystallography Open Database"}, "values": {"lines_allowed_by_symmetry": 5, "strongest_line_cm-1": null, "strongest_line_percent_of_area": null, "strongest_line_efficiency_1e-9_per_cm_per_sr": null, "total_efficiency_1e-9_per_cm_per_sr": null, "lines": [{"frequency_cm-1": 191, "symmetry": "B1g", "kinetic_energy_and_motion": "Mn 100%"}, {"frequency_cm-1": 301, "symmetry": "B2g", "kinetic_energy_and_motion": "Mn 100%"}, {"frequency_cm-1": 303, "symmetry": "A1g", "kinetic_energy_and_motion": "Mn 100%"}, {"frequency_cm-1": 306, "symmetry": "Eg", "kinetic_energy_and_motion": "Mn 93%"}, {"frequency_cm-1": 592, "symmetry": "Eg", "kinetic_energy_and_motion": "B 93%; stretches Mn–B"}], "optical_modes_by_where_symmetry_allows_them": {"Raman": "A1g + B1g + B2g + 2Eg", "infrared": "A2u + 2Eu", "neither Raman nor infrared": "2A2g + B1u"}}, "ground_state": {"method": "r²SCAN", "program": "dft", "energy_above_hull_meV_per_atom": 40, "magnetic_order": "ferrimagnetic"}, "notes_on_the_results": {"notes": ["In frozen waves, with the same functional and other k-points, the mode nearest to the one at 592 cm⁻¹ lies at 619, so that frequency is doubtful.", "In r²SCAN the crystal has no gap, so any laser would be in resonance.", "Its harmonic spectrum, by frozen waves, has a mode of 67i cm⁻¹ at q = (1/4, 1/4, 0), so the crystal may distort at 0 K, and all of this is for the undistorted structure. r²SCAN can invent an imaginary mode in a magnetic metal: in our test it gave a stable ferromagnet (hcp Co) a large one, in two programs.", "The remaining notes are on the crystal's structure and ground state.", "In its magnetic order, a distortion strains the crystal by up to 1.0% and shifts atoms by up to 0.01 Å, which is averaged out in the structure that is given."]}, "run_times": {"this_property": ["r²SCAN finite-difference Γ-point phonons with their ground state (6 atoms, 12×12×12 k-mesh, spin-polarised): 14 min on 16 vCPUs (AMD EPYC)."]}}